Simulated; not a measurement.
{"formula": "LaAg2GaGe", "space_group": "P4/nmm", "property": "electric field gradients and quadrupole couplings", "method": {"name": "r²SCAN", "program": "dft", "known_error": "In our tests on 74 crystals, 83 quadrupole couplings of various elements lay typically 10% from the measured ones, and within 25% four times in five, though small ones can be far off."}, "notes": ["The gradients are for atoms at rest. Vzz is the tensor's principal value of largest size. A coupling is the size of eQVzz/h, for the isotope's tabulated quadrupole moment Q (Stone, IAEA, INDC(NDS)-0833, 2021). A site's number counts its element's sites in the structure's order."], "caution": "Some of these results are doubtful; see the notes after them.", "values": {"sites": {"La": {"Vzz_1e21_V_per_m2": 6.37, "asymmetry": 0.0, "isotope": "139La", "quadrupole_coupling_size_MHz": 31.7, "highest_NQR_line_MHz": 6.8}, "Ag1": {"Vzz_1e21_V_per_m2": -2.2, "asymmetry": 0.0}, "Ag2": {"Vzz_1e21_V_per_m2": -0.98, "asymmetry": 0.0}, "Ga": {"Vzz_1e21_V_per_m2": -5.42, "asymmetry": 0.0, "Vzz_axis": "along c", "isotope": "69Ga", "quadrupole_coupling_size_MHz": 22.4, "highest_NQR_line_MHz": 11.2}, "Ge": {"Vzz_1e21_V_per_m2": 4.42, "asymmetry": 0.0, "isotope": "73Ge", "quadrupole_coupling_size_MHz": 21.0, "highest_NQR_line_MHz": 3.49}}}, "structure": {"origin_choice": 2, "cell": {"a": 4.376, "c": 10.996}, "sites": [["La", "2c", 0.25, 0.25, 0.2441], ["Ag", "2a", 0.75, 0.25, 0], ["Ag", "2c", 0.25, 0.25, 0.6301], ["Ga", "2b", 0.75, 0.25, 0.5], ["Ge", "2c", 0.25, 0.25, 0.8606]], "relaxed_in": "r²SCAN", "starting_structure": "a guess, made by putting other elements into a known structure and scaling its cell"}, "ground_state": {"method": "r²SCAN", "program": "dft", "energy_above_hull_meV_per_atom": 54, "magnetic_order": "none"}, "notes_on_the_results": {"notes": ["By Löwdin's projections, Ga's p orbital along the axis of Vzz holds 0.94 electrons, and the two across it 0.73 each on average. These counts move charge from anions to cations, so they compare only between sites with like neighbours, and to about 0.03 electron. In our tests such counts followed large changes of a gradient, but not always those of about 10%.", "At La, Ag1, Ag2 and Ge, a coarser mesh of k-points may change the gradient by up to a quarter, or by 0.04 × 10²¹ V/m² where it is small."]}, "run_times": {"this_property": ["r²SCAN single point with electric field gradients (10 atoms, 1,960 k-points): 18 s on 16 vCPUs (AMD EPYC).", "r²SCAN single point with electric field gradients (10 atoms, 864 k-points): 32 s on 4 vCPUs (AMD EPYC).", "r²SCAN single point (10 atoms, 384 k-points): 26 s on 4 vCPUs (AMD EPYC).", "Together these used 8.7 vCPU-minutes."]}}